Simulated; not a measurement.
{"formula": "ScPd3Sn", "space_group": "Cmcm", "property": "Bader charges", "method": {"name": "r²SCAN, with Bader's analysis of the density", "program": "our DFT code", "known_error": "In our tests on over 100 crystals, our DFT code's and VASP's mean charges of an element differed by 0.01 e in the median, and by about 0.3 e at most, in perchlorates, where our DFT code's match a calculation with all the electrons."}, "notes": ["Sites are numbered by element in the order of the structure's list, and are given only where an element's atoms differ by 0.05 e or more.", "A Bader charge is not an oxidation state: in a salt it's usually smaller, and in an alloy it also counts how the atoms share the space.", "Our own script averages the atoms' charges, and gives any maximum of the density on a bond between two like atoms of a non-metal or metalloid to those atoms.", "Electrons between the atoms, as in an electride, count as an atom's unless the density has a maximum there.", "The values leave out spin–orbit coupling."], "structure": {"cell": {"a": 4.768, "b": 14.917, "c": 4.755}, "sites": [["Sc", "4c", 0, 0.1438, 0.25], ["Pd", "4c", 0, 0.5529, 0.25], ["Pd", "4c", 0, 0.7481, 0.25], ["Pd", "4c", 0, 0.9463, 0.25], ["Sn", "4c", 0, 0.3583, 0.25]], "relaxed_in": "r²SCAN", "starting_structure": "a calculated one from the Alexandria database"}, "values": {"mean_charges_e": {"Sc": 1.64, "Pd": -0.69, "Sn": 0.42}, "charges_of_unlike_sites_e": {"Pd1": -0.58, "Pd2": -0.83, "Pd3": -0.66}, "mean_basin_volumes_Å3": {"Sc": 10.3, "Pd": 18.8, "Sn": 17.9}}, "ground_state": {"method": "r²SCAN", "program": "our DFT code", "energy_above_hull_meV_per_atom": 4, "magnetic_order": "none"}, "run_times": {"this_property": ["Our DFT code, r²SCAN single point with Bader charges (10 atoms, 512 k-points): 40 s on 4 vCPUs (AMD EPYC)."]}}